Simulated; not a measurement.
{"formula": "Ni5Rh6Pt", "space_group": "Cmmm", "property": "magnetocrystalline anisotropy and orbital moments", "method": {"name": "r²SCAN with spin–orbit coupling, in the projected form, by second variation, summed by tetrahedra, without the spins' canting", "program": "dft", "known_error": "On 20 ferromagnetic metals in our tests, given their measured structures and orders, it had the measured easy direction for 16 and the anisotropy constant within a factor of two for 10, but another order can reverse its sign. r²SCAN has no unique form for spins that can tilt. On 60 random magnets with small cells, in the DFT code but with smearing, older PAW data and coarser k-meshes, the spin–orbit part in its multicollinear form, which we trust less, differed from the projected form's by a median of 21%, and had the other sign for 6."}, "notes": ["The anisotropy field is 2K/M, the magnetic hardness is √(K/μ₀M²), and the bound on the energy product is for a coercivity as large as that field.", "With so heavy an element, second variation can be a third off a self-consistent result.", "The anisotropy is for 0 K, and includes the dipolar energy. We haven't tested the orbital moments against measurements.", "An element's sites are numbered as they come in the structure.", "The remaining notes are on the crystal's structure and ground state.", "The magnetic orders were compared without spin–orbit coupling, which is strong on Rh, and can change which is lowest.", "r²SCAN can give a metal moments that are too large, or that the real one lacks, and can choose the wrong order."], "values": {"anisotropy_constant_MJ_per_m3": 0.95, "anisotropy_energy_meV_per_magnetic_atom": 0.083, "easy_axis": "c", "hard_axis": "a", "direction_is_clear_of_the_k_point_error": true, "anisotropy_field_T": 3.1, "magnetic_hardness_parameter": 1.42, "bound_on_the_energy_product_kJ_per_m3": 117, "spin_magnetisation_T": 0.77, "orbital_moments_μB": {"spins along c": {"Ni1": 0.06, "Ni2": 0.065, "Ni3": 0.048, "Rh1": 0.07, "Rh2": 0.067, "Pt": 0.09}, "spins along b": {"Ni1": 0.05, "Ni2": 0.056, "Ni3": 0.047, "Rh1": 0.062, "Rh2": 0.076, "Pt": 0.063}}}, "structure": {"cell": {"a": 3.712, "b": 11.172, "c": 7.424}, "sites": [["Ni", "2a", 0, 0, 0], ["Ni", "4i", 0, 0.3348, 0], ["Ni", "4j", 0, 0.3304, 0.5], ["Rh", "4l", 0, 0.5, 0.2405], ["Rh", "8n", 0, 0.1689, 0.2443], ["Pt", "2d", 0, 0, 0.5]], "relaxed_in": "r²SCAN", "starting_structure": "a calculated one from the Alexandria database"}, "ground_state": {"method": "r²SCAN", "program": "dft", "energy_above_hull_meV_per_atom": 54, "magnetic_order": "ferromagnetic"}, "notes_on_the_results": {"notes": ["Spin–orbit coupling is added to the collinear state by second variation. In r²SCAN the spin moments within atomic spheres are Ni1 1.03, Ni2 1.01, Ni3 1.01, Rh1 0.81, Rh2 0.90, Pt 0.36 μB. The magnetic atoms are taken to be those of Ni1, Ni2, Ni3, Rh1 and Rh2.", "The easiest direction is c. Spins along b cost 0.083 meV per magnetic atom more, and along a, the hardest, 0.128. The barrier between the first two is K = 0.95 MJ/m³, to within about 0.12 from the k-points and how they are summed.", "In meV per magnetic atom, the energy along b less that along c is made of +0.103 from spin–orbit coupling in second variation with smearing, −0.021 from removing the smearing and +0.000 from the dipolar fields between the atoms (without a sample's shape). Half the change in each element's spin–orbit energy is Ni −0.072, Rh +0.245, Pt −0.080. That splits what two elements cause together equally between them, and would add up to the first part if second order were exact.", "Orbital moments are means over a site's atoms, projected on orthogonalised (Löwdin) atomic orbitals, in second variation, and positive where parallel to the atom's spin.", "The dipolar part is summed over the spin density of the run without spin–orbit coupling. It leaves out each atom's field on itself, taking an atom to be all the points that lie nearest to it.", "In its projected form, r²SCAN sees the spin density only along the direction that is being tested, so a tilt of the spins away from that direction has no exchange field. Symmetry lets the spins cant when they lie along some of these directions. The projected form leaves out the energy of that canting, which can exceed the whole anisotropy, and reverse its sign.", "The finest k-mesh has 8,100 points. The directions' energies are summed on it by tetrahedra, which have no smearing but converge more slowly with the k-mesh. The density, the spin and orbital moments and the elements' shares have a Gaussian smearing of 0.1 eV. The PAW data and the cutoff, of 627 eV, are the defaults of the DFT code."]}, "run_times": {"this_property": ["r²SCAN single point (12 atoms, 300 k-points, spin-polarised): 33 s on 8 vCPUs (Intel Xeon).", "NumPy and SciPy, dipolar sum over the spin density: 5 s on 8 vCPUs (Intel Xeon).", "r²SCAN single point with force-theorem magnetic anisotropy, continued from the converged state, 2 runs (12 atoms, 300 k-points, spin-polarised): 5.2 min (2,400-point k-mesh for the non-self-consistent bands) and 12 min (8,100-point k-mesh for the non-self-consistent bands) on 8 vCPUs (Intel Xeon).", "Together these used 2.4 vCPU-hours."]}}